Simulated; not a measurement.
{"formula": "FePd3Pt4", "space_group": "C2/m", "property": "magnetic ground state among collinear orders", "method": {"name": "r²SCAN", "program": "dft", "known_error": "On metals of V to Ni other than oxides and halides in our tests, it told rightly whether a magnet has a net moment or is an antiferromagnet in 82 of 96, made strong magnets' net moments 14% too large on average, and gave moments to 13 of 22 that have no magnetic order. Its competing phases and elements may have used any of our builds. Put on one zero, their energies agreed within 0.13 meV per atom in nine of ten, but about one magnetic run in fifty ended in another state."}, "notes": ["The moments are spins alone, and a site's is that within a sphere whose radius is about 0.4 of its atom's shortest bond.", "A label such as Pd1 counts that element's sites, in the structure's order.", "The values with spin–orbit coupling rest on a further run, with no atom moved and the spins started along c. All the others leave it out.", "Moments that are too large can reverse the polarisation's sign, as they do in iron.", "r²SCAN puts the magnetic metals Cr, Fe and Co too low in energy beside many of their compounds, so one that has been made can seem unstable, most of all where that element is among its competing phases.", "In our tests r²SCAN made most magnetic metals' net moments too large, a few by over half. A weak moment can be several times too large, and even a large one may not be real."], "caution": "Some of these results are doubtful; see the notes after them.", "structure": {"cell": {"a": 18.11, "b": 2.761, "c": 4.776, "beta": 95.12}, "sites": [["Fe", "2a", 0, 0, 0], ["Pd", "2d", 0, 0.5, 0.5], ["Pd", "4i", 0.2508, 0, 0.7512], ["Pt", "4i", 0.1226, 0, 0.3725], ["Pt", "4i", 0.3799, 0, 0.1231]], "relaxed_in": "r²SCAN", "starting_structure": "a calculated one from the Alexandria database"}, "values": {"magnetic_order": "ferromagnetic", "kind_of_order_is_decided_in_this_method": true, "net_moment_μB_per_formula_unit": 5.96, "magnetisation_T": 0.58, "site_moments_μB": {"Fe": 3.49, "Pd1": 0.42, "Pd2": 0.37, "Pt1": 0.36, "Pt2": 0.38}, "spin_polarisation_at_fermi_level_percent": -44, "with_spin_orbit": {"sizes_of_spin_moments_μB": {"Fe": 3.48, "Pd": 0.34, "Pt": 0.32}, "net_spin_moment_μB_per_formula_unit": 5.64}, "without_it_on_the_same_k_points": {"sizes_of_spin_moments_μB": {"Fe": 3.49, "Pd": 0.38, "Pt": 0.37}, "net_spin_moment_μB_per_formula_unit": 5.93}, "list_of_orders": [{"order": "parallel spins", "energy_meV_per_magnetic_atom": 0}, {"order": "spins opposed in none of the Fe–Fe pairs at 2.76 Å, none at 4.78 Å and half at 9.16 Å", "energy_meV_per_magnetic_atom": 17.5}, {"order": "spins opposed in none of the Fe–Fe pairs at 2.76 Å, none at 4.78 Å and all at 9.16 Å", "energy_meV_per_magnetic_atom": 34}, {"order": "spins opposed in none of the Fe–Fe pairs at 2.76 Å, all at 4.78 Å and none at 9.16 Å", "energy_meV_per_magnetic_atom": 55}, {"order": "spins opposed in all of the Fe–Fe pairs at 2.76 Å, none at 4.78 Å and half at 9.16 Å", "energy_meV_per_magnetic_atom": 201}]}, "ground_state": {"method": "r²SCAN", "program": "dft", "energy_above_hull_meV_per_atom": 27}, "notes_on_the_results": {"notes": ["By their coarse meshes of k-points, the list's energies can be several meV off.", "The polarisation is averaged over about 0.1 eV, and is negative since it favours the minority spin.", "Another structure of this formula, one from Alexandria in space group I4/mmm, lies 24 meV per atom below the crystal.", "This is the lowest state found from 11 collinear starts. The list's distances and energies, per Fe, are from rougher runs with fewer k-points, on the structure relaxed from parallel spins. With the two compared states relaxed and with the full k-points, the best other state of short period (spins opposed in none of the pairs at 2.76 Å, none at 4.78 Å and all at 9.16 Å) lies 37 meV per Fe higher. An order that turns over less often, as with two layers up and two down, or unevenly, as with one spin in four, lies closer to parallel spins, at +19.1 meV per Fe with the full k-points, but isn't counted as the best other state. The list leaves out further states, from +58 up."]}}